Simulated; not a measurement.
{"formula": "Sr6SeS5", "space_group": "C2/m", "property": "lattice thermal conductivity", "of": {"temperature_K": 300}, "method": {"name": "the phonons' Boltzmann equation with three-phonon, four-phonon and isotope scattering, and wave-like tunnelling between branches, on forces from r²SCAN+rVV10", "program": "The DFT code, phono3py 4.13 and FourPhonon 1.3, with our own scripts for the force constants", "known_error": "In our test of r²SCAN near 300 K on 44 crystals that are bonded in three dimensions, it lay typically 13% above single crystals' measured values and 50% above polycrystals', and one in ten was off by a factor of 2."}, "notes": ["Se and S are ordered here on sites with like surroundings, over which a real sample may mix them at random. The conductivity is the ordered model's. Scattering by disorder is left out, so the disordered alloy's may be several times lower, above all where it mixes unlike masses.", "The conductivity is a mean over directions, for the perfect lattice as it is at 0 K, whether or not that survives to this temperature.", "The force constants were fitted to the forces in 118 randomly displaced supercells, with Born charges found by perturbation theory with r²SCAN.", "The strongest bonds set the cubic forces' share, which says little of a loosely held atom.", "The carriers' medians are weighted by the heat that each mode carries, and that of the free path needn't be the product of the other two. These medians follow whichever modes still carry the heat, so more scattering can raise them.", "Branches are counted from the lowest at each wavevector.", "The phonons' mesh has 810 wavevectors, and a listed mode's share of the heat is that of all its equivalent wavevectors together. The modes nearest Γ also stand for the longer waves that the mesh misses, so their shares, and those of the lowest frequencies, depend on the mesh.", "Tunnelling between branches is in the conductivity, and is left out of the shares of the heat and of the medians.", "This cell is nearly made up of copies of a smaller one, whose branches it folds together, so tunnelling's share isn't settled. In our test, on structures that a learned potential relaxed and with its forces, practically pure MgO, Si and AlN in cells of 16 to 64 atoms got 11 to 25% less conductivity than in their own cells, and up to 22% of it counted as tunnelling, against under 1%.", "An element's sites are numbered in the order in which the structure lists them.", "Wavevectors q are in the reciprocal axes of the conventional cell. After ≡ comes the shortest equivalent one.", "The remaining notes are on the crystal's structure and ground state.", "The gap in r²SCAN+rVV10 is typically 20 to 30% too narrow, by our tests."], "structure": {"cell": {"a": 7.416, "b": 12.844, "c": 7.414, "beta": 109.48}, "sites": [["Sr", "4i", 0.2543, 0, 0.7466], ["Sr", "8j", 0.2464, 0.3306, 0.7477], ["Se", "2a", 0, 0, 0], ["S", "2d", 0, 0.5, 0.5], ["S", "4g", 0, 0.3333, 0], ["S", "4h", 0, 0.1659, 0.5]], "relaxed_in": "r²SCAN+rVV10", "starting_structure": "a calculated one from the Alexandria database"}, "values": {"conductivity_W_per_m_K": 8.3, "conductivity_by_axis_W_per_m_K": {"a": 8.5, "b": 7.8, "c": 8.8}, "principal_conductivities_W_per_m_K": [7.8, 8.4, 8.8], "isotopically_pure_conductivity_W_per_m_K": 8.4, "conductivity_in_100_nm_grains_W_per_m_K": 4.5, "conductivity_by_axis_within_one_100_nm_grain_W_per_m_K": {"a": 4.6, "b": 4.1, "c": 4.7}, "frequency_below_which_heat_is_carried_in_100_nm_grains_cm-1": {"50%": 74, "90%": 135}, "percent_of_heat_by_the_lowest_three_branches_in_100_nm_grains": 61, "lattice_thermal_diffusivity_mm2_per_s": 5.9, "isochoric_heat_capacity_MJ_per_m3_K": 1.42, "heat_carriers": {"median_free_path_nm": 68, "median_speed_km_per_s": 2.6, "median_lifetime_ps": 27, "percent_of_heat_capacity_that_carries_half_the_heat": 1.3}, "frequency_below_which_heat_is_carried_cm-1": {"50%": 53, "90%": 118}, "percent_of_heat_by_frequency_cm-1": {"0 to 20": 14, "20 to 40": 26, "40 to 60": 17, "60 to 80": 18, "80 to 100": 10, "100 to 120": 5, "120 to 140": 5, "over 140": 4}, "percent_of_heat_by_branch": {"1": 39, "2": 17, "3": 22, "4": 2, "5": 2, "6": 2, "7 to 36": 17}, "modes_that_carry_the_most_heat": [{"branch": 3, "at": "q = (0, 0, 1/9)", "equivalent_wavevectors": 2, "frequency_cm-1": 26, "speed_km_per_s": 4.8, "lifetime_ps": 260, "percent_of_heat": 4.0}, {"branch": 3, "at": "q = (1/9, 0, 0)", "equivalent_wavevectors": 2, "frequency_cm-1": 25, "speed_km_per_s": 4.8, "lifetime_ps": 250, "percent_of_heat": 3.9}, {"branch": 1, "at": "q = (0, 1/5, 0)", "equivalent_wavevectors": 2, "frequency_cm-1": 14, "speed_km_per_s": 2.6, "lifetime_ps": 660, "percent_of_heat": 3.2}, {"branch": 1, "at": "q = (1/9, 0, −1/9)", "equivalent_wavevectors": 2, "frequency_cm-1": 16, "speed_km_per_s": 2.5, "lifetime_ps": 530, "percent_of_heat": 2.4}, {"branch": 1, "at": "q = (0, 1/5, 1/9)", "equivalent_wavevectors": 4, "frequency_cm-1": 20, "speed_km_per_s": 2.6, "lifetime_ps": 290, "percent_of_heat": 2.4}, {"branch": 1, "at": "q = (1/9, 1/5, 0)", "equivalent_wavevectors": 4, "frequency_cm-1": 19, "speed_km_per_s": 2.6, "lifetime_ps": 290, "percent_of_heat": 2.4}, {"branch": 2, "at": "q = (1/9, 0, −1/9)", "equivalent_wavevectors": 2, "frequency_cm-1": 16, "speed_km_per_s": 2.6, "lifetime_ps": 490, "percent_of_heat": 2.3}, {"branch": 1, "at": "q = (1/9, 1/5, 1/9)", "equivalent_wavevectors": 4, "frequency_cm-1": 26, "speed_km_per_s": 2.5, "lifetime_ps": 330, "percent_of_heat": 2.0}], "heat_capacity_weighted_anharmonic_linewidth_percent_of_frequency": 1.0, "cubic_forces_at_classical_thermal_displacements_percent_of_harmonic": 18, "four_phonon_percent_of_heat_carrying_phonons_scattering": 7, "tunnelling_percent_of_conductivity": null}, "ground_state": {"method": "r²SCAN+rVV10", "program": "dft", "energy_above_hull_meV_per_atom": 4, "magnetic_order": "none"}, "notes_on_the_results": {"notes": ["The direction of the lowest principal value lies along b.", "The conductivity would be 8% higher without four-phonon scattering, and 1% lower in the relaxation-time approximation.", "Our own correction for the longest sound waves, which phono3py's mesh samples poorly, gives 11% of the conductivity.", "The grains' walls are taken to scatter every phonon. The conductivity in grains includes 0.26 W/(m K) of tunnelling, which was calculated again with the walls' scattering added to the modes' widths. The values by axis within one grain include tunnelling.", "Tunnelling isn't calculated again for the mean values without four-phonon scattering and with one isotope of each element, but is held at 0.26 W/(m K).", "By the fitted force constants, the lowest optical mode at Γ is 99 cm⁻¹, with 78% of its kinetic energy on Sr (53% on Sr1 and 25% on Sr2) and 20% on Se; and the lowest mode of the waves that double the cell, at the zone-boundary point q = (1, 0, 0) ≡ (0, 1, 0), is 64 cm⁻¹, with 65% of its kinetic energy on Sr (46% on Sr1 and 19% on Sr2), 23% on Se and 12% on S. A mode can be low because its atoms are heavy, so these shares needn't show which atom is held most loosely.", "A separate calculation of its harmonic spectrum, by frozen waves, found no imaginary mode at its own wavevectors."]}, "run_times": {"this_property": ["Drawing of randomly displaced supercells: 1 s on 4 vCPUs (Intel Xeon).", "r²SCAN+rVV10 single point, 122 runs: from 6 s (36 atoms, 6 k-points) to 25 s (60 atoms, 12 k-points) on 16 vCPUs, summing to 26 min.", "r²SCAN DFPT permittivity and Born charges with their ground state (12 atoms, 3×3×3 k-mesh, further k-points of its own for the field's response): 16 s on 16 vCPUs (AMD EPYC).", "phono3py and FourPhonon, phonon Boltzmann transport with three-phonon scattering and randomly sampled four-phonon processes, after a fit of force constants to given forces (12 atoms, 810 three-phonon q-points): 5.7 min on 16 vCPUs (Intel Xeon).", "Together these used 8.6 vCPU-hours."]}}